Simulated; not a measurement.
{"formula": "AgGe2AsSe6", "space_group": "C2/c", "property": "orbital make-up of the electronic states", "method": {"name": "r²SCAN+rVV10, with Löwdin's projections of the states", "program": "our DFT code", "known_error": "In our tests on 61 crystals, our DFT code and VASP agreed within 0.05 eV on a centre and 1 point on a share nine times in ten, but another choice of orbitals often changes a share by 10 to 60% of itself, and typically moves a centre by 0.1 eV, or by 0.3 for an early metal's d and 0.7 for a metal's p."}, "notes": ["Our DFT code projects the states on free atoms' orbitals, made orthogonal by Löwdin's method, and our own script averages over energy, so counts and shares are approximate.", "A shell's centre is the mean energy of the middle 80% of its filled states, over all its element's atoms, and its marks are the means around their 10% and 90% points. Its count includes its share of the bonds, so a formally empty shell has one too.", "Energies are from the valence-band top, and states are counted down to −12 eV, or −17 for Ge 4s, Ge 4p, As 4s, As 4p and Se 4p. A shell may have gaps between its marks, so its centre is a mean and needn't be a level. Weight in a distant band can pull a mark far out, and the centre too.", "The shares of the highest filled and the lowest empty state are means over any states that are degenerate with them. Those within 0.3 eV can differ, since a flatter band nearby can outweigh that state.", "The rest of the states lies in shells that aren't named, such as most elements' outer s, or in no orbital, as between the atoms. Most metals' empty p shells aren't projected on, so their neighbours' counts and shares take in part of that weight.", "These states are calculated without spin–orbit coupling, which would split Se 4p.", "The remaining notes are on the crystal's structure and ground state.", "r²SCAN+rVV10 puts Cu's and Ag's filled d levels too high, so such a compound's gap is typically 0.6 to 1.1 eV too narrow, and can close."], "structure": {"cell": {"a": 13.282, "b": 11.132, "c": 7.189, "beta": 109.14}, "sites": [["Ag", "4e", 0, 0.2209, 0.25], ["Ge", "8f", 0.2155, 0.4075, 0.1955], ["As", "4e", 0, 0.7659, 0.25], ["Se", "8f", 0.0993, 0.0924, 0.6168], ["Se", "8f", 0.1344, 0.4442, 0.448], ["Se", "8f", 0.1524, 0.2099, 0.1102]], "relaxed_in": "r²SCAN+rVV10", "starting_structure": "a calculated one from the Alexandria database"}, "values": {"filled_shells": {"Ag 4d": {"electrons_per_atom": 9.8, "centre_eV": -3.59, "lower_mark_eV": -4.7, "upper_mark_eV": -2.0}, "Ge 4s": {"electrons_per_atom": 1.3, "centre_eV": -9.73, "lower_mark_eV": -14.5, "upper_mark_eV": -5.7}, "Ge 4p": {"electrons_per_atom": 2.2, "centre_eV": null, "lower_mark_eV": null, "upper_mark_eV": -2.1}, "As 4s": {"electrons_per_atom": 1.9, "centre_eV": -10.6, "lower_mark_eV": -14.9, "upper_mark_eV": -3.3}, "As 4p": {"electrons_per_atom": 2.8, "centre_eV": null, "lower_mark_eV": null, "upper_mark_eV": -1.9}, "Se 4p": {"electrons_per_atom": 4.4, "centre_eV": -2.85, "lower_mark_eV": -6.3, "upper_mark_eV": -0.8}}, "shares_within_0.3_eV_of_the_valence_band_top_percent": {"Se 4p": 71, "Ag 4d": 16, "Ge 4p": 3, "Ge 4s": 1, "As 4s": 1, "As 4p": 1, "the rest": 7}, "shares_within_0.3_eV_of_the_conduction_band_bottom_percent": {"Se 4p": 50, "Ge 4s": 21, "As 4p": 9, "Ge 4p": 7, "Ag 4d": 1, "As 4s": 1, "the rest": 10}, "shares_of_the_highest_filled_state_percent": {"Se 4p": 69, "Ag 4d": 16, "Ge 4p": 4, "As 4s": 1, "As 4p": 1, "the rest": 9}, "shares_of_the_lowest_empty_state_percent": {"Se 4p": 50, "Ge 4s": 25, "As 4p": 9, "Ge 4p": 4, "Ag 4d": 2, "the rest": 10}}, "ground_state": {"method": "r²SCAN+rVV10", "program": "our DFT code", "energy_above_hull_meV_per_atom": 71, "magnetic_order": "none"}, "notes_on_the_results": {"notes": ["Part of Ge 4p lies far down, among the s bands, which pull its lower mark down to −13.4 eV, and can pull its centre too, which comes out at −5.78 eV, so neither is given as a value.", "Part of As 4p lies far down, among the s bands, which pull its lower mark down to −10.5 eV, and can pull its centre too, which comes out at −4.20 eV, so neither is given as a value."]}, "run_times": {"this_property": ["Our DFT code, r²SCAN+rVV10 single point with density of states (20 atoms, 80 k-points, 392-point k-mesh for the density of states): 1.8 min on 16 vCPUs (Intel Xeon)."]}}